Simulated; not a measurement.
{"formula": "AmCm3V4O16", "space_group": "C222", "property": "magnetic ground state among collinear orders", "method": {"name": "r²SCAN", "program": "dft", "known_error": "On compounds of Ce, Yb and the actinides in our tests, it told rightly whether a magnet has a net moment or is an antiferromagnet in 29 of 41, and gave moments to 30 of 43 that have no magnetic order."}, "notes": ["The moments are spins alone, and a site's is that within a sphere whose radius is about 0.4 of its atom's shortest bond.", "A label such as Cm1 counts that element's sites, in the structure's order.", "The values with spin–orbit coupling rest on a further run, with no atom moved and the spins started along c. All the others leave it out.", "Nearly all the compounds of Am and Cm from which the hull is built are copies of like elements' compounds, so a missing competing phase is likelier than usual.", "A partly filled 5f shell has several states in r²SCAN, and a calculation can end in one that is up to 0.1 eV per atom above the lowest, with another gap and another ranking of the magnetic orders. In our tests against measurement, r²SCAN bound trivalent americium too weakly, by about 0.8 eV for each Am atom, and tetravalent by 0.4. So it can make americium divalent where it really isn't.", "The moments on americium are the spins alone, without the orbital moment. In trivalent americium, the usual kind, the orbital moment cancels the spin, so americium may really have no moment.", "r²SCAN puts the filled 5f levels of americium too high and the empty ones too low, so the real gap may be much wider than r²SCAN's, as it was by 1.5 to 2 eV in our tests of three dioxides.", "With spin–orbit coupling a gap in r²SCAN is usually too narrow, so it needn't be nearer the real one than the gap without."], "caution": "Some of these results are doubtful; see the notes after them.", "structure": {"cell": {"a": 6.415, "b": 10.354, "c": 10.305}, "sites": [["Am", "2a", 0, 0, 0], ["Cm", "2c", 0.5, 0, 0.5], ["Cm", "4k", 0.25, 0.25, 0.2502], ["V", "2b", 0, 0.5, 0], ["V", "2d", 0, 0, 0.5], ["V", "4k", 0.25, 0.25, 0.7503], ["O", "8l", 0.0795, 0.1605, 0.8412], ["O", "8l", 0.0815, 0.3407, 0.6595], ["O", "8l", 0.1691, 0.4104, 0.0915], ["O", "8l", 0.1692, 0.0904, 0.4093]], "relaxed_in": "r²SCAN", "starting_structure": "a guess, made by putting other elements into another crystal's structure, with its cell estimated from like compounds, by learned potentials and a fit to DFT's volumes"}, "values": {"magnetic_order": "ferrimagnetic", "kind_of_order_is_decided_in_this_method": true, "net_moment_μB_per_formula_unit": 1.0, "magnetisation_T": 0.034, "site_moments_μB": {"Am": -5.43, "Cm1": -6.44, "Cm2": 6.44}, "with_spin_orbit": {"sizes_of_spin_moments_μB": {"Am": 5.23, "Cm": 6.26}, "net_spin_moment_μB_per_formula_unit": 1.01}, "without_it_on_the_same_k_points": {"sizes_of_spin_moments_μB": {"Am": 5.43, "Cm": 6.44}, "net_spin_moment_μB_per_formula_unit": 1.0}, "list_of_orders": [{"order": "the ground state's order (spins opposed in all of the Cm1–Cm2 pairs at 3.99 Å, all of the Am–Cm2 pairs at 3.99 Å and none of the Am–Cm1 pairs at 6.07 Å)", "energy_meV_per_magnetic_atom": -12.4}, {"order": "Am opposed to Cm (spins opposed in none of the Cm1–Cm2 pairs at 3.99 Å, all of the Am–Cm2 pairs at 3.99 Å and all of the Am–Cm1 pairs at 6.07 Å)", "energy_meV_per_magnetic_atom": -6.7}, {"order": "spins opposed in half of the Cm1–Cm2 pairs at 3.99 Å, half of the Am–Cm2 pairs at 3.99 Å and all of the Am–Cm1 pairs at 6.07 Å", "energy_meV_per_magnetic_atom": -6.5}, {"order": "parallel spins", "energy_meV_per_magnetic_atom": 0}]}, "ground_state": {"method": "r²SCAN", "program": "dft", "energy_above_hull_meV_per_atom": 0}, "notes_on_the_results": {"notes": ["By their coarse meshes of k-points, the list's energies can be several meV off.", "Spins are opposed in all of the Cm1–Cm2 pairs at 3.99 Å and in all of the Am–Cm2 pairs at 3.99 Å.", "This is the lowest state found from 13 collinear starts. The list's distances and energies, per Am or Cm atom, are from rougher runs with fewer k-points, on the structure relaxed from parallel spins. With the full k-points, and relaxed only where that promised a gain, this state lies 12.4 meV per Am or Cm atom below parallel spins. Relaxing this order promised next to no gain, so its structure is the one to which the parallel start relaxed. The list leaves out further states, from −6.3 up."]}}